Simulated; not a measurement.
{"property": "how strain changes a hop's barrier", "host": "α-Al2O3", "formula": "Al2O3", "defect": "an interstitial Zr", "symbol": "Zr_i", "method": "Plane-wave PAW DFT, in a supercell of 190 sites with one k-point away from Γ, Gaussian smearing of 0.01 eV and no symmetry, at 0 K and without vibrations, dispersion or spin–orbit coupling. The starts are the lowest form and the highest saddle of the lowest path for long-range travel that a search with elastic bands had found in r²SCAN, without strain and with an older build. r²SCAN relaxed the atoms to 0.005 eV/Å without strain, and to 0.01 at each strain of the series. The saddle, to twice those forces, came from a minimum-mode search that tested its curvature and order once but not its ends, and was mostly followed by relaxations across that mode and our own Newton steps along it. HSE06 and PBEsol each moved the atoms again, without strain. Each method has its own lattice and elastic constants, and its cutoff's middle is 570 eV in r²SCAN, 510 eV in HSE06 and 510 eV in PBEsol. Each relaxed cell was searched for lower electronic states. A strained one starts from the unstrained structure and magnetic order, so another form may come lower under strain. Dipoles come from the stress less the perfect supercell's, averaged over the defect's own symmetry. Charged formation energies have Kumagai and Oba's correction, with r²SCAN's static permittivity and its slope in the strain. Their dipoles take the band edge's own slope, in place of the program's estimated offset. A barrier is a plain difference of energies.", "known_error": "This kind missed its check against measurements. The main methods missed five measured migration volumes, all small, by 93% of their mean size on average. Only one was in a host with a gap, germanium, where r²SCAN has the right sign but over twice the size. No saddle's anisotropy was checked. A migration volume can depend on the supercell's size, mostly in oxides and Ge. In r²SCAN a larger supercell changed 13 of 77 migration volumes by over 10% and 0.5 Å³, with a median of 19% among those. Ten of them were among the 32 in oxides, and two among the five in Ge.", "definitions": "Strain and stress are positive in tension. The conventional cell's a lies along x and its b in the plane of x and y, and tensors are listed as xx, yy, zz, yz, xz and xy. The elastic dipole is minus the formation energy's slope in the strain, with the atoms' chemical potentials fixed. The relaxation volume is that energy's slope in the pressure, where 1 Å³ is 6.24 meV/GPa. It's the crystal's change of volume at a fixed number of sites. An atom's listed neighbours are only its nearest, and may leave out bonds that are over about a tenth longer. A charged defect's values depend on where its electrons go, and have the Fermi level tied to the valence band's top unless they name the conduction band. Where a strain splits either edge, dipoles and slopes take its mean. The barrier is the saddle's energy over the lowest form's, which needn't lie beside it, and leaves out the defect's formation. The migration dipole is the saddle's less the mean over the lowest form's orientations, and a positive migration volume means that pressure raises the barrier. Under biaxial strain the crystal is a film on the named plane with a free face, and under uniaxial stress a bar along the named direction with free sides, both by linear elasticity. Slopes are for the printed orientation under each equivalent plane or direction. The series takes at each sign the one that lowers the energy most, as if the defect could turn, and does so for the form and the saddle separately, so it gives the easiest copy of this hop, which needn't be enough for long-range travel. The barrier's slopes hold only while a strain splits the lowest form's orientations by less than kT.", "notes": ["Another form lay within 0.15 eV of the lowest, and could fall below it under strain.", "This charge needn't be the stable one at a given Fermi level.", "Without strain, one such path runs only along one line, or any equivalent one, and the search found none as low that spreads further."], "host_crystal": {"space_group": "R-3c", "a_b_c_Å": {"r²SCAN": [4.759, 4.759, 12.996], "HSE06": [4.753, 4.753, 12.98], "PBEsol": [4.774, 4.774, 13.014]}, "volume_per_atom_Å3": {"r²SCAN": 8.5, "HSE06": 8.46, "PBEsol": 8.56}, "bulk_modulus_GPa": {"r²SCAN": 255, "HSE06": 258, "PBEsol": 242}, "elastic_constants_in_r²SCAN_GPa": {"C11": 499, "C12": 162, "C13": 119, "C14": 22, "C24": -22, "C33": 503, "C44": 150, "C56": 22, "C66": 168}, "band_gap_eV": {"r²SCAN": 7.15, "HSE06": 8.17, "PBEsol": 6.04}, "gap_under_pressure_meV_per_GPa": {"r²SCAN": 49.6, "HSE06": 51.3, "PBEsol": 49.4}}, "lowest_form": {"charge": 2, "net_spin_μB": 0, "structure_in_r²SCAN": {"point_group_within_0.1_Å": "3", "in_words": "One Zr has 3 O at 1.98 Å, 3 O at 2.35 Å and 2 Al at 2.48 Å, and lies 0.71 Å from a site of Al, which in the perfect crystal has 6 neighbours at a mean 1.91 Å. One Al lies between the sites, with 6 O at 1.88 to 1.92 Å, 1 Al at 2.37 Å and 1 Zr at 2.48 Å. The host's other largest moves are Al by 0.54 Å, O by 0.43 Å, O by 0.43 Å and O by 0.43 Å.", "nearest_atoms_Å": ["Al 0.00 0.00 1.24", "Zr 0.00 0.00 -1.24", "O 0.77 1.50 0.39", "O -1.68 -0.08 0.39", "O 0.91 -1.42 0.39", "O -0.81 1.28 2.42", "O 1.51 0.06 2.42", "O -0.71 -1.34 2.42", "O 1.89 -0.02 -1.83", "O -0.93 1.65 -1.83", "O -0.96 -1.63 -1.83", "Al 0.00 0.00 3.61", "Al 0.00 0.00 -3.72"]}, "Bader_charges_and_volumes_in_r²SCAN": "Zr +1.43 e and 12.5 Å³; Al +2.56 e and 3.0 Å³; the perfect host's Al +2.60 e and 3.1 Å³; the perfect host's O -1.73 e and 12.1 Å³", "elastic_dipole_eV": {"r²SCAN": [36.8, 36.8, 62.3, 0.0, 0.0, 0.0], "HSE06": [36.3, 36.3, 62.1, 0.0, 0.0, 0.0], "PBEsol": [34.3, 34.3, 59.2, 0.0, 0.0, 0.0]}, "relaxation_volume_Å3": {"r²SCAN": 28.8, "HSE06": 28.3, "PBEsol": 28.6}, "relaxation_volume_with_the_Fermi_level_at_the_conduction_band_Å3": {"r²SCAN": 44.7, "HSE06": 44.7, "PBEsol": 44.5}}, "saddle": {"charge": 2, "net_spin_μB": 0, "structure_in_r²SCAN": {"point_group_within_0.1_Å": "1", "in_words": "One Zr has 6 O at 2.08 to 2.22 Å, 1 Al at 2.41 Å, 1 Al at 2.68 Å and 3 Al at 2.83 to 2.97 Å, and lies 0.15 Å from a site of Al, which in the perfect crystal has 6 neighbours at a mean 1.91 Å. One Al lies between the sites, with 5 O at 1.77 to 2.02 Å and 1 Al at 2.50 Å. One Al lies between the sites, with 3 O at 1.70 to 1.78 Å, 2 Al at 2.35 to 2.44 Å and 1 Zr at 2.41 Å. A site of Al, which in the perfect crystal has 6 neighbours at a mean 1.91 Å, is empty, with 5 O at 1.79 to 2.07 Å and 1 O at 2.25 Å from its middle. The host's other largest moves are Al by 0.38 Å, O by 0.32 Å and O by 0.32 Å.", "nearest_atoms_Å": ["Zr -1.51 0.77 1.05", "Al 1.08 -0.75 0.85", "Al -0.55 0.59 -1.15", "O -0.67 -0.67 -2.28", "O 0.54 0.85 0.20", "O 2.71 -0.70 0.15", "O -0.60 2.14 -2.03", "O 0.06 -2.04 0.12", "O 1.73 -1.98 2.16", "O -0.43 -0.68 2.17", "O 1.64 0.75 -2.16", "O -2.44 2.38 0.13", "O 1.70 -1.91 -2.18", "O -3.09 0.87 2.40", "O -2.22 -0.98 0.11", "O -0.57 2.11 2.40", "Al -1.57 0.73 -3.25", "Al 1.24 2.25 -1.23", "Al 1.00 -0.62 3.34", "Al -1.45 0.86 3.72"]}, "Bader_charges_and_volumes_in_r²SCAN": "Zr +1.56 e and 12.1 Å³; Al +2.59 e and 3.1 Å³; Al +2.33 e and 4.0 Å³", "elastic_dipole_eV": {"r²SCAN": [39.0, 41.6, 64.2, 1.9, 3.7, 3.8], "HSE06": [38.1, 40.8, 64.2, 1.8, 3.7, 3.9], "PBEsol": [36.2, 38.6, 60.7, 1.7, 3.7, 3.8]}, "relaxation_volume_Å3": {"r²SCAN": 30.6, "HSE06": 30.0, "PBEsol": 30.3}, "relaxation_volume_with_the_Fermi_level_at_the_conduction_band_Å3": {"r²SCAN": 46.5, "HSE06": 46.4, "PBEsol": 46.1}}, "hop": {"largest_moves_between_its_ends": "Al by (2.4, -1.5, -0.4) Å, Al by (0.0, 0.2, 1.8) Å and Zr by (0.1, 0.2, -0.8) Å", "barrier_eV": {"r²SCAN": 2.85, "HSE06": 2.79, "PBEsol": 2.64}, "migration_dipole_eV": {"r²SCAN": [2.2, 4.8, 1.9, 1.9, 3.7, 3.8], "HSE06": [1.8, 4.5, 2.1, 1.8, 3.7, 3.9], "PBEsol": [1.9, 4.3, 1.4, 1.7, 3.7, 3.8]}, "migration_volume_Å3": {"r²SCAN": 1.8, "HSE06": 1.7, "PBEsol": 1.7}, "slopes_of_the_barrier": {"meV_per_%_of_biaxial_strain": {"(0 0 1)": {"r²SCAN": -61, "HSE06": -53, "PBEsol": -55}}, "meV_per_%_of_strain_under_uniaxial_stress": {"[1 0 0]": {"r²SCAN": -1, "HSE06": 2, "PBEsol": 0}, "[0 1 0]": {"r²SCAN": 5, "HSE06": 9, "PBEsol": 9}, "[1 1 0]": {"r²SCAN": -69, "HSE06": -67, "PBEsol": -66}}}, "classical_rates_with_an_assumed_prefactor_of_1e13_per_s": {"at_400_°C": {"log10_of_hops_per_s": {"r²SCAN": -8.3, "HSE06": -7.9, "PBEsol": -6.8}, "factor_at_1_GPa_of_pressure": {"r²SCAN": 0.82, "HSE06": 0.83, "PBEsol": 0.84}, "range_of_the_methods_in_decades": 1.5}, "at_1000_°C": {"log10_of_hops_per_s": {"r²SCAN": 1.7, "HSE06": 2.0, "PBEsol": 2.5}, "factor_at_1_GPa_of_pressure": {"r²SCAN": 0.9, "HSE06": 0.91, "PBEsol": 0.91}, "range_of_the_methods_in_decades": 0.8}}}, "agreement_of_the_methods": "Each of the defect's volumes and slopes has 3 methods. Of the 8 that aren't close to zero, they agree on every sign, and their range is a median 3% of the largest size.", "series_in_r²SCAN": {"hydrostatic_pressure": {"volume_change_%": [-1.5, 0.0, 1.5], "pressure_GPa": [3.96, 0.0, -3.71], "lowest_form": {"mean_distance_from_Zr_to_its_3_nearest_O_Å": [1.975, 1.979, 1.984]}, "saddle": {"mean_distance_from_Zr_to_its_6_nearest_O_Å": [2.114, 2.123, 2.131]}, "barrier_eV": [2.892, 2.848, 2.804]}, "biaxial_strain_on_(0 0 1)": {"strain_%": [-2.0, -1.0, 0.0, 1.0, 2.0], "stress_GPa": [-12.97, -6.27, 0.0, 5.85, 11.31], "volume_change_per_unit_strain": 1.53, "lowest_form": {"mean_distance_from_Zr_to_its_3_nearest_O_Å": [1.963, 1.971, 1.979, 1.987, 1.995]}, "saddle": {"mean_distance_from_Zr_to_its_6_nearest_O_Å": [2.105, 2.114, 2.123, 2.132, 2.142]}, "barrier_eV": [2.911, 2.893, 2.848, 2.77, 2.656]}, "uniaxial_stress_along_[1 0 0]_unless_another_is_named": {"strain_%": [-1.0, 0.0, 1.0], "stress_GPa": [-4.31, 0.0, 4.23], "volume_change_per_unit_strain": 0.54, "lowest_form": {"mean_distance_from_Zr_to_its_3_nearest_O_Å": [1.977, 1.979, 1.982]}, "saddle": {"direction": ["[0 1 0]", null, "[1 1 0]"], "mean_distance_from_Zr_to_its_6_nearest_O_Å": [2.119, 2.123, 2.125]}, "barrier_eV": [2.839, 2.848, 2.776]}}, "run_times": ["r²SCAN relaxation and search for lower states of the perfect supercell, in the DFT code (190 atoms): 118 s on 8 vCPUs (AMD EPYC).", "r²SCAN relaxation and search for lower states, in the DFT code (191 atoms): 234 s on 8 vCPUs (AMD EPYC).", "r²SCAN relaxations and searches for lower states under strain of the perfect supercell, in the DFT code, 5 runs (190 atoms): 191 to 291 s each on 8 vCPUs (AMD EPYC).", "r²SCAN relaxations and searches for lower states under strain, in the DFT code (191 atoms): 2,785 s on 8 vCPUs (Intel Xeon).", "r²SCAN saddle search and search for lower states, in the DFT code (191 atoms): 956 s on 8 vCPUs (AMD EPYC).", "r²SCAN saddle searches and searches for lower states under strain, in the DFT code (191 atoms): 2,950 s on 8 vCPUs (AMD EPYC).", "HSE06 relaxation and search for lower states of the perfect supercell, in the DFT code (190 atoms): 35 s on one H200.", "HSE06 relaxation and search for lower states, in the DFT code (191 atoms): 29 s on one H100.", "HSE06 saddle search and search for lower states, in the DFT code (191 atoms): 32 s on one H100.", "PBEsol relaxation and search for lower states of the perfect supercell, in the DFT code (190 atoms): 55 s on 8 vCPUs (AMD EPYC).", "PBEsol relaxation and search for lower states, in the DFT code (191 atoms): 104 s on 8 vCPUs (AMD EPYC).", "PBEsol saddle search and search for lower states, in the DFT code (191 atoms): 174 s on 8 vCPUs (AMD EPYC)."]}